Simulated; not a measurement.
{"series": "Substitutional Sb at the 90° Shockley partial (single period) in diamond-cubic elements", "what_changes": "the host", "about": "These values are gathered from the members' own records, and the series may have further members that aren't given here. A pair of members is compared in the methods that have both. The methods disagree on it if two put it in opposite orders, each by more than any stated margin, and it's otherwise too close to tell if one is within that margin. Signs are counted likewise. A percentage is null where the mean size is within the margin. Agreement between methods doesn't show that they're right.", "quantities": [{"quantity": "the binding energy at the best place found, with the Fermi level at mid-gap unless a note says otherwise, in eV (positive for attraction)", "methods_and_checks": ["Plane-wave PAW DFT, on periodic arrays of dislocations 1 to 4 nm apart. r²SCAN relaxed the structures, and the other methods are single points. This kind of calculation missed its small check against measurements. In Si, r²SCAN binds neutral O 44% and neutral B 90% more strongly than measured, and neutral Au 53% more weakly, though measurements average over sites. A weaker check of sites, mostly against images of nitride alloys, passed with 9 of 10: in eight cases in GaN, AlN and diamond (four from one experiment) r²SCAN puts the solute on the observed side of the core, as its size alone would, and in GaN it picks the dislocation that gathers more Al, but not the one that gathers more Mg. Binding energies in other hosts, and the charge levels, are unchecked."], "members": [{"member": "Si", "note": "Its charge is +1 at the core and +1 in the perfect crystal.", "r²SCAN": 0.3, "HSE06": 0.28, "dielectric-dependent r²SCAN hybrid": 0.29}, {"member": "Ge", "note": "Its charge is −1 at the core and +1 in the perfect crystal. Its record lists doubts.", "r²SCAN": 0.4, "HSE06": 0.33, "dielectric-dependent r²SCAN hybrid": 0.36}], "agreement": {"margin": 0.03, "all methods": {"on_each_member's_sign": {"agree": 2, "disagree": 0}, "on_each_pair's_order": {"agree": 1, "disagree": 0}}, "HSE06 against r²SCAN": {"on_each_member's_sign": {"agree": 2, "disagree": 0}, "on_each_pair's_order": {"agree": 1, "disagree": 0}, "mean_difference": -0.045, "mean_absolute_difference_as_percent_of_the_mean_size": 12.9, "mean_absolute_difference_in_changes_between_members_as_percent_of_their_mean_size": 50.0}, "dielectric-dependent r²SCAN hybrid against r²SCAN": {"on_each_member's_sign": {"agree": 2, "disagree": 0}, "on_each_pair's_order": {"agree": 1, "disagree": 0}, "mean_difference": -0.025, "mean_absolute_difference_as_percent_of_the_mean_size": 7.1, "mean_absolute_difference_in_changes_between_members_as_percent_of_their_mean_size": 30.0}}}]}